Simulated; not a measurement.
{"material": "amorphous SiO₂/largely crystalline HfO₂ with an oxide layer of 75% Ga and 25% Al", "family": "dipole layers between amorphous silica and largely crystalline hafnia", "design": {"dopant": "Al", "codopant": "Ga", "share": 75}, "added_cations_1e14_per_cm2": {"Al": 1.81, "Ga": 5.44}, "method": "Learned potentials made this structure. NEP89 quenched the two films, and PET-MAD relaxed them, and then, with every mass set to 25 u, melted the middle of the stack at 5000 K, held it at 3200 K for 4.5 ps, cooled it to 1400 K in 9 ps and then to 100 K, and relaxed it. r²SCAN at 500 eV (PAW, Γ point, dipole correction) then relaxed it for up to 12 steps, towards 0.12 eV/Å. Atoms tagged 0 stayed where the potentials put them, and those tagged 2 moved as one body. The undoped stacks' and crystalline oxides' values were calculated beforehand in the DFT code, with the same PAW files. A threshold shift is the vacuum step of a blank, which is the same stack with a layer of HfO₂, less this stack's.", "check_against_measurements": "This method missed its check: for six elements, differences between mean shifts were 0.32 V off, where 0.25 was allowed and predicting no change gives 0.44. That supports a large change's direction, and not its size. The other quantities are unchecked. Measured with Al alone, in other stacks: +40 mV for each 10¹⁴/cm² (Suarez-Segovia et al., IEEE Electron Device Letters), and +0.12 V for 0.56 nm of its oxide (Zheng et al., IEEE Transactions on Electron Devices, 2022). No measured shift was compared for Ga.", "limits": "There is no silicon channel, gate metal or fixed charge, and the layer was put at the interface by hand. The potentials have no explicit long-range electrostatics. PET-MAD's energies favour large dipoles more than r²SCAN's do, so it probably exaggerates differences between layers. The slab's free faces can set its gap. The melt's height is fixed by an assumed volume for each oxide, which the added thickness mostly repeats.", "note": "This is one small glass. Its step scatters from glass to glass by 0.6 to 1.2 V, depending on the layer, so only the mean of many is a prediction. A state's shares are as the DFT code divides it among the atoms, and another division would give other shares.", "zero_of_the_shifts": "The blank only adds HfO₂ to HfO₂, which should shift nothing, yet its vacuum step lies 0.26 ± 0.05 V from that of the stack with no layer, for an unknown cause. So the zero of these shifts is unsure by about that much, and those from the blank were mostly more negative than the measured ones.", "threshold_shift_of_all_cells_V": {"mean": 0.098, "standard_error": 0.073, "cells": 128, "mean_from_the_stack_with_no_layer": 0.363}, "r2SCAN": {"vacuum_step_hafnia_less_silica_eV": 0.312, "slab_gap_eV": 2.263, "highest_filled_state_shares": {"O": 0.95, "Si": 0.0, "Hf": 0.05, "Al": 0.0, "Ga": 0.0}, "lowest_empty_state_shares": {"O": 0.45, "Si": 0.54, "Hf": 0.0, "Al": 0.0, "Ga": 0.0}, "threshold_shift_V": -1.06, "largest_force_left_eV_per_angstrom": 0.117, "dopants": {"Al": {"effective_coordination_number": 3.98, "oxygen_bond_angstrom": 1.761, "share_of_its_oxygens_on_Si": 0.57, "share_of_its_oxygens_on_Hf": 0.0}, "Ga": {"effective_coordination_number": 3.92, "oxygen_bond_angstrom": 1.853, "share_of_its_oxygens_on_Si": 0.35, "share_of_its_oxygens_on_Hf": 0.55}}, "Si_O_Si_bridges": 41, "oxygens_on_one_Si": 13, "O_O_bonds": 0}, "structure_from_the_learned_potentials": {"cell_angstrom": [10.5, 10.5, 28.0], "elements": "O Si Si O Si Si O O O O O O O O Si Si O Si O O Si O Si O O O O O O O O O Si Si Si Si O Si O O O O O O O O O Si Si Si O O Si O Si Si Si O O Si O Si O O O O O O O O Si O O O O Hf O Hf Hf O O Hf O O Hf O O O O O O O O O Hf O O O O Hf Hf O Hf Hf Hf O O Hf O Hf O O Hf Hf Hf O Hf O Hf Hf O Hf O O O O O O O O O O O O Hf O O Hf O O Hf Hf O O O Al Ga Ga O O O Ga O Ga O Ga O O O O Al O Ga O", "tags": "00111101010010011110101010000111100000111001111110000100010111100000100121211221211121122222111212121221122221222221121211111112212111122221121211111111111111111111", "positions_angstrom": [[3.792, 8.636, 7.444], [7.759, 6.128, 5.711], [9.7, 0.927, 8.983], [5.256, 9.62, 11.783], [10.456, 8.724, 8.68], [1.34, 9.222, 11.544], [2.529, 9.743, 5.515], [4.168, 5.269, 9.708], [0.84, 8.974, 7.318], [9.695, 7.333, 8.795], [9.82, 1.981, 7.846], [0.315, 0.647, 5.826], [0.782, 9.082, 9.998], [5.934, 2.507, 5.42], [5.158, 8.145, 8.185], [5.972, 0.668, 11.692], [8.071, 3.596, 11.652], [3.181, 1.043, 8.896], [3.861, 0.034, 14.222], [5.305, 6.587, 7.803], [1.201, 1.766, 11.064], [7.894, 6.068, 7.322], [5.062, 5.555, 11.114], [7.062, 10.428, 5.374], [6.666, 3.135, 9.403], [6.581, 5.103, 5.262], [7.075, 1.338, 7.572], [5.059, 8.904, 5.137], [7.426, 7.683, 5.302], [5.005, 8.228, 9.751], [2.82, 8.548, 11.527], [4.731, 1.595, 12.051], [7.519, 4.239, 10.272], [0.003, 4.905, 5.85], [1.467, 10.311, 6.599], [2.9, 5.617, 5.644], [6.392, 8.9, 7.442], [5.436, 4.038, 5.728], [4.86, 4.388, 12.182], [4.924, 6.946, 11.983], [6.363, 0.729, 10.09], [0.161, 3.307, 5.696], [8.515, 2.015, 5.524], [6.597, 5.528, 10.537], [10.195, 1.392, 10.367], [0.914, 3.09, 11.858], [2.326, 2.018, 9.892], [8.531, 4.383, 13.027], [6.111, 1.715, 8.826], [7.073, 1.446, 5.954], [10.377, 5.223, 7.448], [4.625, 1.343, 8.152], [3.629, 8.592, 5.808], [8.796, 4.812, 9.442], [6.535, 8.962, 5.803], [9.963, 1.967, 6.226], [4.356, 5.309, 8.067], [1.48, 0.346, 11.834], [9.2, 5.596, 5.128], [4.757, 9.635, 15.199], [3.486, 10.264, 9.802], [4.09, 9.108, 10.737], [9.301, 9.954, 8.62], [1.372, 5.433, 5.176], [4.016, 4.548, 5.057], [2.956, 5.472, 7.269], [5.168, 4.098, 7.343], [2.117, 0.875, 7.673], [7.184, 4.638, 13.917], [3.246, 7.139, 5.236], [9.157, 5.873, 8.301], [7.272, 0.626, 12.594], [4.231, 7.348, 22.943], [3.924, 0.893, 18.917], [0.733, 10.162, 22.898], [9.074, 0.501, 19.03], [8.27, 8.979, 19.281], [0.733, 3.543, 21.408], [4.233, 8.794, 21.421], [10.432, 4.265, 16.778], [5.985, 4.958, 20.927], [2.674, 6.601, 19.088], [9.271, 9.497, 14.444], [7.751, 4.216, 16.802], [4.232, 3.542, 21.411], [7.695, 1.3, 15.456], [2.642, 3.196, 16.893], [5.985, 10.208, 20.937], [0.732, 4.908, 22.884], [7.73, 10.162, 22.898], [7.735, 4.909, 22.884], [2.483, 4.956, 20.928], [7.699, 3.949, 19.394], [6.19, 9.185, 14.362], [2.448, 10.108, 18.73], [7.73, 2.104, 22.939], [4.875, 2.782, 14.582], [7.73, 7.349, 22.942], [4.286, 5.548, 19.074], [5.982, 6.204, 22.514], [9.356, 7.543, 13.431], [4.23, 2.102, 22.942], [0.733, 8.796, 21.424], [8.863, 2.744, 15.946], [5.535, 1.274, 17.927], [2.483, 2.428, 21.126], [9.483, 7.681, 21.132], [7.732, 8.795, 21.422], [9.481, 10.208, 20.942], [9.75, 7.996, 18.32], [5.982, 7.681, 21.131], [2.482, 10.209, 20.939], [9.482, 6.203, 22.514], [9.481, 0.961, 22.523], [2.482, 6.204, 22.514], [9.346, 2.375, 17.956], [9.478, 4.537, 18.66], [0.732, 2.104, 22.938], [1.017, 2.444, 17.659], [5.982, 0.957, 22.52], [6.035, 6.298, 16.935], [0.869, 6.006, 16.294], [3.591, 8.396, 19.071], [9.532, 9.924, 17.379], [8.546, 6.347, 18.048], [4.067, 8.209, 15.415], [2.419, 2.562, 14.016], [9.481, 2.429, 21.128], [4.236, 10.16, 22.895], [5.354, 3.236, 17.879], [4.233, 4.908, 22.884], [9.086, 6.528, 15.198], [9.526, 3.43, 13.994], [0.807, 0.907, 18.944], [6.082, 4.859, 18.539], [9.483, 4.956, 20.926], [5.98, 2.429, 21.127], [7.731, 3.543, 21.409], [2.483, 7.682, 21.131], [0.844, 8.709, 19.335], [0.261, 10.027, 15.873], [2.482, 0.959, 22.521], [0.132, 1.58, 15.868], [0.732, 7.348, 22.942], [0.596, 6.209, 18.468], [3.914, 1.65, 13.618], [4.38, 6.602, 16.112], [7.772, 5.984, 16.299], [0.318, 7.961, 16.427], [7.227, 1.026, 18.837], [2.747, 6.341, 17.005], [0.916, 3.579, 13.613], [1.518, 4.994, 14.652], [7.681, 10.443, 14.251], [5.265, 10.449, 16.483], [6.042, 8.148, 12.751], [1.999, 10.232, 16.792], [0.707, 3.647, 19.297], [7.779, 7.996, 12.466], [4.393, 5.207, 14.916], [5.468, 4.261, 13.815], [0.453, 8.414, 12.574], [3.258, 3.724, 15.305], [9.411, 5.668, 12.646]]}, "structure_after_r2SCAN": {"cell_angstrom": [10.5, 10.5, 28.0], "elements": "O Si Si O Si Si O O O O O O O O Si Si O Si O O Si O Si O O O O O O O O O Si Si Si Si O Si O O O O O O O O O Si Si Si O O Si O Si Si Si O O Si O Si O O O O O O O O Si O O O O Hf O Hf Hf O O Hf O O Hf O O O O O O O O O Hf O O O O Hf Hf O Hf Hf Hf O O Hf O Hf O O Hf Hf Hf O Hf O Hf Hf O Hf O O O O O O O O O O O O Hf O O Hf O O Hf Hf O O O Al Ga Ga O O O Ga O Ga O Ga O O O O Al O Ga O", "tags": "00111101010010011110101010000111100000111001111110000100010111100000100121211221211121122222111212121221122221222221121211111112212111122221121211111111111111111111", "positions_angstrom": [[3.792, 8.636, 7.444], [7.759, 6.128, 5.711], [9.641, 0.919, 8.974], [5.289, 9.533, 11.748], [10.446, 8.723, 8.672], [1.324, 9.157, 11.536], [2.529, 9.743, 5.515], [4.153, 5.233, 9.69], [0.84, 8.974, 7.318], [9.685, 7.331, 8.786], [9.82, 1.981, 7.846], [0.315, 0.647, 5.826], [0.78, 9.063, 9.982], [5.934, 2.507, 5.42], [5.158, 8.145, 8.185], [5.994, 0.577, 11.667], [8.071, 3.497, 11.593], [3.184, 1.017, 8.9], [3.879, -0.118, 14.151], [5.305, 6.587, 7.803], [1.193, 1.699, 11.061], [7.894, 6.068, 7.322], [5.045, 5.475, 11.101], [7.062, 10.428, 5.374], [6.656, 3.117, 9.38], [6.581, 5.103, 5.262], [7.075, 1.338, 7.572], [5.059, 8.904, 5.137], [7.426, 7.683, 5.302], [4.993, 8.179, 9.743], [2.814, 8.502, 11.497], [4.732, 1.484, 12.0], [7.516, 4.209, 10.255], [0.003, 4.905, 5.85], [1.467, 10.311, 6.599], [2.9, 5.617, 5.644], [6.392, 8.9, 7.442], [5.436, 4.038, 5.728], [4.86, 4.272, 12.124], [4.882, 6.857, 11.963], [6.4, 0.679, 10.064], [0.161, 3.307, 5.696], [8.515, 2.015, 5.524], [6.582, 5.484, 10.526], [10.204, 1.329, 10.343], [0.89, 3.023, 11.842], [2.334, 1.971, 9.909], [8.531, 4.261, 12.987], [6.11, 1.691, 8.833], [7.073, 1.446, 5.954], [10.377, 5.223, 7.448], [4.625, 1.343, 8.152], [3.629, 8.592, 5.808], [8.786, 4.802, 9.427], [6.535, 8.962, 5.803], [9.963, 1.967, 6.226], [4.356, 5.309, 8.067], [1.465, 0.279, 11.836], [9.2, 5.596, 5.128], [4.747, 9.46, 15.133], [3.512, 10.225, 9.778], [4.088, 9.067, 10.731], [9.288, 9.941, 8.582], [1.372, 5.433, 5.176], [4.016, 4.548, 5.057], [2.956, 5.472, 7.269], [5.168, 4.098, 7.343], [2.117, 0.875, 7.673], [7.163, 4.508, 13.84], [3.246, 7.139, 5.236], [9.157, 5.873, 8.301], [7.291, 0.53, 12.568], [4.175, 7.1, 22.848], [3.872, 0.676, 18.855], [0.678, 9.914, 22.803], [9.059, 0.287, 18.95], [8.24, 8.752, 19.168], [0.677, 3.295, 21.313], [4.178, 8.546, 21.326], [10.386, 4.064, 16.69], [5.929, 4.71, 20.831], [2.63, 6.356, 19.044], [9.24, 9.354, 14.372], [7.685, 4.021, 16.702], [4.176, 3.294, 21.315], [7.635, 1.132, 15.429], [2.606, 3.031, 16.82], [5.929, 9.959, 20.841], [0.676, 4.66, 22.788], [7.675, 9.914, 22.802], [7.679, 4.661, 22.788], [2.427, 4.708, 20.832], [7.653, 3.732, 19.299], [6.193, 9.041, 14.305], [2.416, 9.871, 18.653], [7.674, 1.856, 22.844], [4.883, 2.628, 14.518], [7.674, 7.101, 22.847], [4.236, 5.308, 18.991], [5.926, 5.956, 22.418], [9.321, 7.418, 13.389], [4.175, 1.854, 22.846], [0.677, 8.548, 21.328], [8.833, 2.563, 15.892], [5.508, 1.038, 17.903], [2.428, 2.18, 21.031], [9.427, 7.433, 21.036], [7.677, 8.547, 21.327], [9.426, 9.96, 20.846], [9.704, 7.796, 18.214], [5.926, 7.433, 21.035], [2.426, 9.961, 20.844], [9.426, 5.955, 22.418], [9.425, 0.713, 22.427], [2.426, 5.956, 22.418], [9.318, 2.173, 17.873], [9.434, 4.322, 18.595], [0.677, 1.856, 22.843], [0.99, 2.242, 17.578], [5.926, 0.709, 22.425], [5.973, 6.094, 16.886], [0.869, 5.808, 16.255], [3.552, 8.159, 19.0], [9.514, 9.713, 17.286], [8.523, 6.131, 17.954], [4.074, 8.019, 15.282], [2.418, 2.397, 13.955], [9.426, 2.181, 21.032], [4.181, 9.912, 22.8], [5.314, 2.99, 17.792], [4.178, 4.66, 22.788], [8.917, 6.442, 15.102], [9.495, 3.282, 13.944], [0.78, 0.686, 18.839], [6.032, 4.616, 18.455], [9.428, 4.708, 20.831], [5.925, 2.181, 21.032], [7.675, 3.295, 21.314], [2.427, 7.434, 21.036], [0.798, 8.483, 19.235], [0.258, 9.831, 15.798], [2.427, 0.711, 22.426], [0.11, 1.385, 15.78], [0.677, 7.1, 22.847], [0.566, 5.996, 18.39], [3.915, 1.502, 13.572], [4.345, 6.436, 16.05], [7.702, 5.796, 16.238], [0.3, 7.746, 16.284], [7.214, 0.82, 18.79], [2.726, 6.166, 16.938], [0.899, 3.422, 13.608], [1.511, 4.835, 14.602], [7.664, 10.301, 14.22], [5.246, 10.222, 16.445], [6.043, 8.018, 12.718], [1.996, 10.009, 16.702], [0.668, 3.432, 19.206], [7.771, 7.855, 12.375], [4.366, 5.049, 14.844], [5.453, 4.116, 13.761], [0.45, 8.316, 12.544], [3.261, 3.562, 15.254], [9.415, 5.54, 12.6]]}, "run_times": ["melt and quench of 2 cells with the learned potential PET-MAD, 64 runs (164 atoms): 2,758 to 4,999 s each on 4 vCPUs (AMD EPYC, Intel Xeon).", "r²SCAN relaxation, 128 runs (164 atoms): 114 to 558 s each on 16 vCPUs (AMD EPYC, Intel Xeon).", "HSE06 single point, 4 runs (164 atoms): 427 to 525 s each on 16 vCPUs (AMD EPYC)."]}